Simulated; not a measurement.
{"formula": "BaTiO3", "space_group": "P4mm", "property": "point defect", "of": {"defect": "K on Ba's site"}, "method": {"name": "DD-RSH-CAM supercell at one k-point, with the atoms relaxed from where r²SCAN left them after a search in PBEsol, and corrected for its size, with r²SCAN's changes of energy in a larger supercell of 130 atoms", "program": "VASP 6.6.1, with our DFT code for the band gap and the permittivities, and pydefect 0.10.1 for the correction", "known_error": "Four deep acceptors' levels were 0.4 to 1.2 eV deeper than measured; those tests had no larger supercell and no relaxation in the hybrid."}, "notes": ["Charges from +1 to −1 were calculated, in a supercell of 60 atoms whose images lie 9.8 Å apart. There, at one mean-value k-point, away from Γ, VASP relaxed 14 defect structures with PBEsol, and then, with r²SCAN, the best at each charge that the defect held. A relaxation stops, often at its first step in the second functional, once it is predicted to gain under 4 meV more in the first or 8 meV in the second, and that gain is counted. One that runs out of steps may have up to 50 meV left. The size correction (after Kumagai and Oba) uses a static permittivity taken as 21 to over 200 by axis. In our DFT code's perturbation theory with r²SCAN a polar vibration is imaginary, at 129i cm⁻¹, so the crystal has no static permittivity of its own, and that vibration is taken as real and very soft.", "This K has no valence electron left to give once the defect's charge is −1, so at +1 the further holes are on the host's atoms, some of which may have formed a new bond. Only the nearest neighbours are listed, so longer bonds may be left out.", "The remaining notes are on the crystal's structure and ground state.", "The gap in r²SCAN is typically 20 to 30% too narrow, by our tests."], "caution": "Some of these results are doubtful; see the notes after them.", "values": {"host_band_gap_eV": 4.34, "stable_charges": null, "transition_levels": [{"charges": "+1/-1", "above_valence_band_eV": null, "below_conduction_band_eV": null}]}, "structure": {"cell": {"a": 3.972, "c": 4.113}, "sites": [["Ba", "1a", 0, 0, 0], ["Ti", "1b", 0.5, 0.5, 0.4819], ["O", "1b", 0.5, 0.5, 0.0391], ["O", "2c", 0.5, 0, 0.5222]], "relaxed_in": "r²SCAN", "starting_structure": "a measured one from the Crystallography Open Database"}, "ground_state": {"method": "r²SCAN", "program": "our DFT code", "energy_above_hull_meV_per_atom": 0, "magnetic_order": "none"}, "notes_on_the_results": {"notes": ["By its imaginary polar vibration the perfect crystal would distort at 0 K, and these numbers are for the undistorted form.", "VASP then relaxed the perfect cell and three of the defect's structures in DD-RSH-CAM, on the same lattice. The perfect cell's atoms moved by up to 0.03 Å, which gained 0.13 eV, and the defect's structures were given the same moves beforehand. The valence-band top is the perfect cell's highest level, moved by r²SCAN's step from its k-point to the true top. The gap of 4.34 eV is DD-RSH-CAM's by our DFT code on r²SCAN's structure, plus the 0.06 eV by which relaxing widened it at the cell's k-point. DD-RSH-CAM's share of exact exchange falls from 100% at short range to 18% at long range, which is the inverse of the crystal's electronic permittivity, and is half way between at 0.3 Å. Where a band edge is made of d levels whose shell isn't full, DD-RSH-CAM's gap can be far too wide: by 1 to 3 eV in the monoxides from MnO to NiO (Liu et al., 2020, J. Phys.: Condens. Matter 32, 015502). In our tests it is 0.7 eV too wide in TiO₂, whose shell is empty, and in LiCoO₂, whose cobalt has no moment, it is 6.5 eV where HSE06 gives 4.2.", "The study in r²SCAN has these doubts. At a charge of +1, but for the move of the valence-band top to HSE06's, holes are bound hardly more deeply than in the perfect crystal, if at all, and may lie on the host. So that charge isn't counted. Whether a charge more positive than −1 is stable isn't known, since that turns on an energy that this method can't give. The hybrid started only from its structures, so a level beside a charge of +1 isn't settled here either.", "With r²SCAN, VASP also relaxed the states that are stable or nearly so in a larger supercell, of 130 atoms whose images lie 12.6 Å apart, and corrected them likewise. That changed their energies by −0.11 eV at +1, −0.03 eV at 0 and 0.00 eV at −1. DD-RSH-CAM wasn't run in that cell, and its energies at those charges are given the same changes.", "As the Fermi level rises through the gap, the defect's charge seems to go from +1 to −1. (+1/−1) isn't settled, and came out 1.04 eV above the valence-band top and 3.30 eV below the conduction-band bottom. It takes more than one electron at once, but there the charge 0 lies 0.01 eV higher, so near that a negative U isn't shown.", "Counting from the valence-band top, the study from r²SCAN's energies, in HSE06's gap of 3.3 eV, has (+1/−1) at 0.27 eV. That puts (+1/−1) 3.04 eV below HSE06's conduction-band bottom. Not all of that study's levels are settled.", "At a charge of −1, it has 12 O at 2.81 to 2.96 Å and 4 Ti at 3.40 Å, where Ba had 12 O at 2.78 to 2.94 Å and 4 Ti at 3.44 Å. At a charge of +1, it has 12 O at 2.53 to 3.00 Å, where Ba had 12 O at 2.78 to 2.94 Å, and one O atom has moved 0.9 Å off its site.", "The defect's own relaxation in DD-RSH-CAM gained 0.12 eV at +1, 0.15 eV at 0 and 0.01 eV at −1.", "The following capture's numbers are only for information, and aren't settled, since one of its two states isn't counted as stable. At a charge of 0 the defect can capture an electron from the conduction-band bottom, which frees 3.31 eV. The atoms then move, by 2.3 amu^½ Å in mass-weighted distance, and give 1.18 eV to phonons, so the emission peaks at 2.13 eV. Of that relaxation, 0.33 eV is the correction for the cell's size, mostly for the ions' polarisation beyond it. The motion and its forces are only those within the cell. By the forces that set off that motion, the phonons' mean energy is 58 meV, and so the Huang–Rhys factor is 20. That makes the band 0.62 eV wide at half its height in the cold, and 0.69 eV at 300 K. The two states' parabolas cross 0.96 eV up, which is the classical barrier to capture without light. Any error in DD-RSH-CAM's gap passes into these energies. This capture is at the level (0/−1), 1.03 eV above the valence-band top and 3.31 eV below the conduction-band bottom. That isn't among the levels above, since the state at a charge of 0 misses being stable by 0.01 eV where it comes nearest. In that state, with one unpaired electron and 71% of the atoms' spin on one O, it has 12 O at 2.80 to 2.96 Å and 2 Ti at 3.40 Å, where Ba had 12 O at 2.78 to 2.94 Å and 2 Ti at 3.44 Å.", "Another form of this crystal is 2 meV per atom lower, so this one may be unstable to a distortion that this supercell can't hold."]}, "run_times": {"this_property": ["Our DFT code, r²SCAN DFPT permittivity and Born charges with their ground state (5 atoms, 250 k-points, further k-points of its own for the field's response): 17 s on 4 vCPUs (Intel Xeon).", "Our DFT code, RPA@r²SCAN dielectric matrix at one q-point with its ground state (5 atoms, 8 k-points, 582 empty bands, 150 eV screening cutoff): 5 s on 4 vCPUs (AMD EPYC).", "Our DFT code, DD-RSH-CAM single point (5 atoms, 128 k-points): 12 s on 16 vCPUs (AMD EPYC).", "Our DFT code, r²SCAN single point (5 atoms, 128 k-points): 5 s on 4 vCPUs (AMD EPYC).", "Our DFT code, HSE06 single point (5 atoms, 128 k-points): 11 s on 16 vCPUs (AMD EPYC).", "Our DFT code, r²SCAN single point with band energies (5 atoms, 250 k-points, bands at 4 k-points): 5 s on 4 vCPUs (AMD EPYC).", "Our DFT code, r²SCAN DFPT Γ-point phonons, permittivity and Born charges with their ground state (5 atoms, 250 k-points, further k-points of its own for the field's response): 31 s on 4 vCPUs (Intel Xeon).", "pydefect, finite-size charge corrections, 27 runs: 2 to 4 s each on 4 vCPUs, summing to 67 s.", "Its runs, timed or not, include those on the perfect crystal, and the semilocal search for the defect's structures."]}}